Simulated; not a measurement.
{"formula": "PbZrO3", "space_group": "Amm2", "property": "a calculation that gave no result", "of": {"calculation": "a search for hops in a learned potential", "settings": {"ion": "Pb", "by": "interstitial"}}, "method": {"name": "a search for hops in a learned potential, for the crystal as relaxed in r²SCAN", "program": "UPET 0.3.1, and the DFT code"}, "notes": ["The remaining notes are on the crystal's structure and ground state.", "A real form can lie above another if it is made at high pressure or temperature. DFT can also misrank two forms, as r²SCAN puts rutile above anatase, and hcp Co above bcc.", "The gap in r²SCAN is typically 20 to 30% too narrow, by our tests.", "With spin–orbit coupling a gap in r²SCAN is usually too narrow, so it needn't be nearer the real one than the gap without."], "caution": "The crystal's structure or ground state is in some doubt; see the notes after the results.", "structure": {"cell": {"a": 4.134, "b": 5.894, "c": 6.024}, "sites": [["Pb", "2a", 0, 0, 0], ["Zr", "2b", 0.5, 0, 0.4408], ["O", "2a", 0, 0, 0.389], ["O", "4e", 0.5, 0.2342, 0.1516]], "relaxed_in": "r²SCAN", "starting_structure": "a calculated one from the Materials Project"}, "ground_state": {"method": "r²SCAN", "program": "dft", "energy_above_hull_meV_per_atom": 41, "magnetic_order": "none"}, "notes_on_the_results": {"notes": ["No barrier is given for interstitial Pb, since in the learned potential PET-MAD the defect relaxes in ways that differ by 0.15 eV on like sites. So DFT had no sound path to calculate. The search ran in the learned potential PET-MAD, in a supercell of 80 atoms that repeats every 11.8 Å, with the crystal's lattice held. The interstitial and its saddles were then relaxed again in a cell of 320 atoms (16.9 Å), whose energies are given. The potential has no notion of charge. In PET-MAD the perfect supercell is slightly unstable: relaxed from small random shifts, its atoms end up to 0.28 Å from their sites, and its energy falls by 5.6 meV per atom, or 0.45 eV in all. The hops are those of the distorted supercell, with one of each kind standing for the rest. The interstitial can rest in several forms. Form A is a pair of Pb atoms 3.09 Å apart that share one Pb site. Form B, which is 0.23 eV higher, is a pair of Pb atoms 2.85 Å apart that share one Pb site. Energies are counted from the interstitial's lowest form. The interstitial's lowest hops are one from form A to form A, in which 4 atoms move together, by 2.26, 2.26, 1.22 and 1.22 Å, with its saddle at 0.07 eV; one from form A to form A, in which 2 atoms move together, by 1.22 and 1.22 Å, at 0.08 eV; one from form B to form B, in which 3 atoms move together, by 1.63, 1.41 and 1.29 Å, at 0.27 eV; one from form B to form B, in which 3 atoms move together, by 3.18, 1.29 and 1.29 Å, at 1.11 eV (1.36 in the smaller cell); one from form A to form B, in which 4 atoms move, but not in step, by 2.64, 2.26, 1.29 and 1.22 Å, at 1.14 eV. Of 16 candidate hops, 12 were followed to a saddle. As the potential relaxes them, without DFT, the hops that it followed to a saddle cross the crystal along a at 0.08 eV, which fails a check and may be far off. That figure doesn't count as a value. Every barrier, place, length and energy here, but the perfect crystal's, comes from structures that the learned potential relaxed and DFT didn't. Within one search, any second potential only recalculates the energies, with no atom moved, and its figures aren't given here.", "The remaining notes are on the crystal's structure and ground state.", "Another structure of this formula, a measured one (COD 2003071) in space group Pbam, lies 8 meV per atom below the crystal."]}, "run_times": {"this_calculation": ["The learned potential PET-MAD, relaxations and nudged elastic bands for an interstitial's hops, then single points of the smaller cell in PET-OMat (81 atoms, at least 12 paths, minima and saddles relaxed again with 321 atoms): 59 min on 16 vCPUs (Intel Xeon)."]}}